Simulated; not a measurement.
{"formula": "Ba2CeAg2S5", "space_group": "C2/m", "property": "orbital make-up of the electronic states", "method": {"name": "r²SCAN+rVV10, with Löwdin's projections of the states", "program": "our DFT code", "known_error": "In our tests on 61 crystals, our DFT code and VASP agreed within 0.05 eV on a centre and 1 point on a share nine times in ten, but another choice of orbitals often changes a share by 10 to 60% of itself, and typically moves a centre by 0.1 eV, or by 0.3 for an early metal's d and 0.7 for a metal's p."}, "notes": ["Our DFT code projects the states on free atoms' orbitals, made orthogonal by Löwdin's method, and our own script averages over energy, so counts and shares are approximate.", "A shell's centre is the mean energy of the middle 80% of its filled states, over all its element's atoms, and its marks are the means around their 10% and 90% points. Its count includes its share of the bonds, so a formally empty shell has one too.", "Energies are from the valence-band top, and states are counted down to −12 eV, or −17 for Ba 5p, Ce 5d and S 3p. A shell may have gaps between its marks, so its centre is a mean and needn't be a level. Weight in a distant band can pull a mark far out, and the centre too.", "The shares of the highest filled and the lowest empty state are means over any states that are degenerate with them. Those within 0.3 eV can differ, since a flatter band nearby can outweigh that state.", "The rest of the states lies in shells that aren't named, such as most elements' outer s, or in no orbital, as between the atoms. Most metals' empty p shells aren't projected on, so their neighbours' counts and shares take in part of that weight.", "The empty d shell of Ba is projected on for the shares, and not for the counts.", "The d shells of Ba and Ce are wide enough to take in part of the neighbours' states, so their weight in the filled states can be too high.", "These states are calculated without spin–orbit coupling, which would split Ba 5p and Ce 4f.", "The remaining notes are on the crystal's structure and ground state.", "r²SCAN leaves the 4f electron of trivalent Ce at the Fermi level, which can make an insulator a metal. A partly filled 4f shell has several states in r²SCAN, and a calculation can end in one that is up to 0.1 eV per atom above the lowest.", "r²SCAN+rVV10 puts Cu's and Ag's filled d levels too high, so such a compound's gap is typically 0.6 to 1.1 eV too narrow, and can close."], "caution": "The crystal's structure or ground state is in some doubt; see the notes after the results.", "structure": {"cell": {"a": 13.86, "b": 4.206, "c": 9.842, "beta": 118.6}, "sites": [["Ag", "4i", 0.4234, 0, 0.6842], ["Ba", "4i", 0.168, 0, 0.7192], ["Ce", "2a", 0, 0, 0], ["S", "2d", 0, 0.5, 0.5], ["S", "4i", 0.1669, 0, 0.2939], ["S", "4i", 0.3898, 0, 0.0573]], "relaxed_in": "r²SCAN+rVV10", "starting_structure": "a calculated one, made by putting other elements into a structure from the Materials Project or the Crystallography Open Database and relaxing it with the learned potential PET-OMat"}, "values": {"filled_shells": {"Ag 4d": {"electrons_per_atom": 9.8, "centre_eV": -3.56, "lower_mark_eV": -4.6, "upper_mark_eV": -1.3}, "Ba 5p": {"electrons_per_atom": 6.0, "centre_eV": -12.43, "lower_mark_eV": -13.2, "upper_mark_eV": -11.4}, "Ce 5d": {"electrons_per_atom": 2.2, "centre_eV": null, "lower_mark_eV": null, "upper_mark_eV": -1.5}, "Ce 4f": {"electrons_per_atom": 1.0, "centre_eV": -1.19, "lower_mark_eV": -2.5, "upper_mark_eV": -0.4}, "S 3p": {"electrons_per_atom": 5.0, "centre_eV": -2.32, "lower_mark_eV": -4.3, "upper_mark_eV": -0.7}}, "shares_within_0.3_eV_of_the_valence_band_top_percent": {"S 3p": 61, "Ag 4d": 24, "Ce 4f": 7, "Ba 5d": 4, "Ce 5d": 2, "the rest": 3}, "shares_within_0.3_eV_of_the_conduction_band_bottom_percent": {"Ce 4f": 96, "S 3p": 2, "Ba 5d": 1, "Ce 5d": 1}, "shares_of_the_highest_filled_state_percent": {"S 3p": 60, "Ag 4d": 23, "Ce 4f": 12, "Ba 5d": 4, "the rest": 2}, "shares_of_the_lowest_empty_state_percent": {"Ce 4f": 98, "Ba 5d": 1, "the rest": 1}}, "ground_state": {"method": "r²SCAN+rVV10", "program": "our DFT code", "energy_above_hull_meV_per_atom": 0, "magnetic_order": "none"}, "notes_on_the_results": {"notes": ["Part of Ce 5d lies far down, among the s bands, which pull its lower mark down to −12.3 eV, and can pull its centre too, which comes out at −4.00 eV, so neither is given as a value.", "The highest energy at which Ba 5p holds most of the states is −12.20 eV, with no empty range between that and the next filled states.", "The remaining notes are on the crystal's structure and ground state.", "Its Ce comes out tetravalent, with no moment, which is doubtful in a compound without N, O, F or Cl: in our tests Ce was trivalent in all 30 such compounds that had a gap and a measured structure, though most of their formulas ask for that. So the real crystal, if it exists, may have moments on Ce, and then a narrower gap or none, whatever the method's usual error."]}, "run_times": {"this_property": ["Our DFT code, r²SCAN+rVV10 single point with density of states, 2 runs (10 atoms, 8×8×8 k-mesh, 15×15×15 k-mesh for the density of states): 79 s to 3.3 min each on 16 vCPUs.", "Of these, the runs added for the analysis of the shells (methods run: r²SCAN+rVV10) used 53 vCPU-minutes.", "Of these, the runs added for the analysis of the band edges (methods run: r²SCAN+rVV10) used 21 vCPU-minutes.", "A calculation may also rest on runs that weren't added for it."]}}